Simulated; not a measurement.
{"formula": "MgIn5Sn2", "space_group": "Pbam", "property": "relaxed structure and formation energy", "method": {"name": "r²SCAN", "program": "dft", "known_error": "On alloys and other crystals with few anions or none in our tests, it missed measured formation enthalpies by 0.05 eV per atom and volumes by 1.5% on average. Its competing phases and elements may have used any of our builds. Put on one zero, their energies agreed within 0.13 meV per atom in nine of ten, but about one magnetic run in fifty ended in another state."}, "notes": ["DFT took every step of the relaxation. No distortion of lower symmetry was looked for, except any that an order of spins or orbitals brings, so the crystal may be unstable against one.", "The hull is built from a list of measured and predicted phases of these elements, in the same method. Most of those were relaxed by a learned potential and then loosely by DFT, which in a few left the potential's cell as it was.", "The states at the Fermi level are averaged over about 0.1 eV.", "A label such as In1 counts that element's sites, in the structure's order.", "The formation energy is relative to hcp Mg, tetragonal In and grey Sn.", "Our list of phases has no other structure of this formula, so none was compared.", "r²SCAN puts grey tin, the reference for Sn, about 0.1 eV per atom too far below white tin, the metal (against the real difference in Mehl et al., arXiv:2010.07168). So a metal's formation energy can be about 0.1 eV too high for each Sn atom, as our fit to measured intermetallics also finds, with a wide scatter. That changes its energy above the hull only where elemental Sn is a competing phase."], "structure": {"cell": {"a": 6.792, "b": 13.741, "c": 4.396}, "sites": [["Mg", "2a", 0, 0, 0], ["In", "2c", 0, 0.5, 0], ["In", "4g", 0.0125, 0.2452, 0], ["In", "4h", 0.2391, 0.624, 0.5], ["Sn", "4h", 0.2381, 0.8779, 0.5]], "relaxed_in": "r²SCAN", "before_relaxation": {"source": "a calculated one from the Alexandria database", "space_group": "Pbam", "cell": {"a": 6.977, "b": 13.942, "c": 4.337}, "sites": [["Mg", "2a", 0, 0, 0], ["In", "2c", 0, 0.5, 0], ["In", "4g", 0.0076, 0.251, 0], ["In", "4h", 0.2485, 0.6242, 0.5], ["Sn", "4h", 0.233, 0.8811, 0.5]]}}, "values": {"formation_energy_eV_per_atom": 0.027, "energy_above_hull_meV_per_atom": 88, "cohesive_energy_eV_per_atom": 2.5, "band_gap_eV": 0.0, "states_at_fermi_level_per_eV_per_atom": 0.46, "unenhanced_sommerfeld_coefficient_mJ_per_K2_per_mol_of_atoms": 1.08, "density_g_per_cm3": 6.77, "volume_Å3_per_atom": 25.64, "magnetic_order": "none", "formation_energy_with_spin_orbit_eV_per_atom": 0.027, "band_gap_with_spin_orbit_eV": 0.0, "states_at_fermi_level_with_spin_orbit_per_eV_per_atom": 0.46, "dimensions_of_bonding": 3, "is_polar": false, "nearest_neighbours_Å": {"Mg–Sn": 3.2, "In–In": 3.22}, "neighbours": {"Mg": "4 Sn at 3.20 Å and 8 In (4 at 3.30, 2 at 3.37 and 2 at 3.40 Å) [cuboctahedron]", "In1": "6 In (4 at 3.22 and 2 at 3.50 Å), 4 Sn at 3.29 Å and 2 Mg at 3.40 Å [cuboctahedron]", "In2": "7 In at 3.23 to 3.50 Å, 4 Sn (2 at 3.25 and 2 at 3.32 Å) and 1 Mg at 3.37 Å [cuboctahedron]", "In3": "6 In (2 at 3.22, 2 at 3.23 and 2 at 3.31 Å), 2 Mg at 3.30 Å and 4 Sn at 3.38 to 3.49 Å [cuboctahedron]", "Sn": "2 Mg at 3.20 Å and 10 In at 3.25 to 3.49 Å [cuboctahedron]"}, "lowest_mixture_of_other_formulas": [{"formula": "In", "space_group": "Cmce", "share_of_atoms": 0.625, "formation_energy_eV_per_atom": -0.019, "lies_below_the_elements_reference": true, "structure_is_by_analogy": true}, {"formula": "Mg2Sn", "space_group": "Fm-3m", "share_of_atoms": 0.188, "formation_energy_eV_per_atom": -0.26, "structure_is_from": "the Materials Project"}, {"formula": "Sn", "share_of_atoms": 0.188}], "energy_above_that_mixture_meV_per_atom": 88, "lower_form_from_a_second_start": {"space_group": "Pbam", "cell": {"a": 6.452, "b": 12.926, "c": 4.942}, "sites": [["Mg", "2a", 0, 0, 0], ["In", "2c", 0, 0.5, 0], ["In", "4g", -0.0056, 0.2455, 0], ["In", "4h", 0.2396, 0.6284, 0.5], ["Sn", "4h", 0.2367, 0.8815, 0.5]]}}, "notes_on_the_results": {"notes": ["The values with spin–orbit coupling rest on a further run, with no atom moved. All the others leave it out. The coupling's change in the states at the Fermi level is only rough, above all near a band's edge, since its tetrahedra aren't corrected for the bands' curvature.", "Started from a learned potential's guess instead, DFT relaxes the crystal into another form, with space group Pbam and 25.76 Å³ per atom, which is 3 meV per atom lower.", "Neighbours in that form: Mg has 8 In (2 at 3.17, 2 at 3.23 and 4 at 3.42 Å) and 4 Sn at 3.28 Å [cuboctahedron]. In1 has 2 Mg at 3.23 Å, 6 In (2 at 3.29 and 4 at 3.35 Å) and 4 Sn at 3.37 Å [cuboctahedron]. In2 has 1 Mg at 3.17 Å, 7 In at 3.23 to 3.37 Å and 4 Sn (2 at 3.32 and 2 at 3.49 Å) [cuboctahedron]. In3 has 4 Sn at 3.20 to 3.27 Å, 6 In (2 at 3.32, 2 at 3.35 and 2 at 3.37 Å) and 2 Mg at 3.42 Å. Sn has 10 In at 3.20 to 3.49 Å and 2 Mg at 3.28 Å [cuboctahedron].", "The other values and the later notes are of the crystal, and not of that form.", "The relaxed crystal is itself among the listed phases, one from Alexandria.", "No lower state came from starting with parallel or opposed spins."]}, "run_times": {"relaxation_and_ground_state": ["The learned potential PET-MAD, first guess at the structure, which DFT may not use (16 atoms): 9 s on 4 vCPUs (Intel Xeon).", "r²SCAN single point, 7 runs (16 atoms): from 19 s (80 k-points, light settings) to 28 s (24 k-points, spin-polarised) on 4 vCPUs (Intel Xeon), summing to 2.5 min.", "r²SCAN single point, 14 runs (spin-polarised, light settings): from 10 s (16 atoms, 80 k-points) to 34 s (32 atoms, 48 k-points) on 16 vCPUs, summing to 4.5 min.", "r²SCAN relaxation, 6 runs (16 atoms): from 9 s (32 k-points, 4 steps) to 55 s (216 k-points, 10 steps) on 16 vCPUs (Intel Xeon), summing to 3.5 min.", "r²SCAN single point with band energies (16 atoms, 112 k-points, bands at 129 k-points): 37 s on 16 vCPUs (Intel Xeon).", "r²SCAN single point with density of states (16 atoms, 64 k-points, 512-point k-mesh for the density of states): 31 s on 16 vCPUs (Intel Xeon).", "r²SCAN+SOC single point with density of states (16 atoms, 64 k-points, 512-point k-mesh for the density of states): 47 s on 16 vCPUs (Intel Xeon).", "Together these used 2.8 vCPU-hours."]}}